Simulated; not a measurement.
{"subject": "A step of wet etching: the Ge–H bond of GeH₃–H, attacked in water by F⁻, with 3 further water molecules", "context": "The molecule can be a dissolved product of etching. The etchant is met in ammonium fluoride and buffered HF. Clusters and etchants are crossed systematically, so this needn't be a workable etch, and one step's rate isn't a film's etch rate.", "cluster_smiles": "[GeH3:1][H:2]", "etchant_smiles": "[F-:3]", "numbered_atoms": "1 is the centre, 2 leaves it, and 3 or an atom like it attacks. Protons on N, O, S and halogens are free to move, so the names are of the starting forms.", "total_charge": -1, "method": {"search": "A learned potential (OrbMol-v2), with a correction for the solvent that we fitted to DFT, searched at random for the complexes, intermediates and saddles, with protons passing directly or by way of the other molecules. It kept only paths on which the named etchant breaks the named bond, though a water may bind the centre too, and which leave the cluster's other bonds whole. So an attack by another of the molecules, on another bond or on a capping group may be faster. Most of that search ran on a quicker network that we taught to copy the potential, which then refined the lowest. All structures are closed shells, so no path by way of radicals, or of the solid's own electrons and holes, was searched.", "structures_and_vibrations": "B3LYP-D4 in PySCF, in a C-PCM continuum of water with SMD's radii (but at least 2 Å for metals), then converged the lowest candidates, followed each saddle downhill to both its ends by relaxations in short steps, and gave the vibrations, by differences of its forces. Its basis is def2-SVP on H to F, and def2-TZVP on heavier atoms without the main groups' f functions, with diffuse functions on N, chalcogens and halogens. Every structure, vibration and energy here is from DFT or beyond. ", "energies": "Final energies are single points by PySCF, in the def2-TZVPD basis with density fitting, in SMD's continuum of water at 25 °C, with SMD18's radii for Br and I and at least 2 Å for each metal. Elements past Kr have def2's scalar-relativistic core potentials, and there is no other relativity, no spin–orbit coupling and no counterpoise correction. The second continuum is C-PCM, with 1.2 times the van der Waals radii (1.32 Å for H, and at least 2.4 Å for metals) and no surface tensions. The values in a vacuum are on the same structures. There most ions with two or more negative charges don't bind their last electrons, which only the basis holds in. CCSD(T) is a composite estimate of its basis limit in a vacuum, with ωB97M-V's solvation energy added: Hartree–Fock in quadruple zeta, MP2's correlation extrapolated from triple and quadruple zeta (both by PySCF), and Psi4's DLPNO-CCSD(T) less its local MP2 in triple zeta, with its normal cut-offs, but for a tight one on pairs and looser ones on triples. The bases are jun-cc-pV(n+d)Z for H, B to F and Al to Cl, cc-pwCVnZ for the d block, and aug-cc-pwCVnZ less its highest diffuse shell for the heavier p block, with core potentials from Cu on. The d block's outer cores and the heavier p block's d shells are correlated, and other cores are frozen. On 14 small reactions of ours, the local approximation was 0.014 eV (0.6% of their mean size) from canonical CCSD(T) on average, and at most 0.04 eV (3%), and bound every complex a little too weakly.", "charges_and_bond_orders": "Charges, Wiberg's bond orders (both in intrinsic atomic orbitals) and frontier levels are ωB97M-V's in SMD. Atoms are numbered by their lines in that point's own structure, and angles are in degrees.", "free_energies": "A free energy adds to each method's energy the zero-point and thermal terms of a rigid rotor and harmonic oscillator, with Grimme's free-rotor entropy for soft modes, at 1 mol/L. Each state is the lowest arrangement that was found for it, with no symmetry number or entropy of conformers, so values are for one bond. Changes of conformer and of hydrogen bonds, the moves of protons away from an intermediate's centre or within the reactants' and products' complexes, and a metal's uptake of water are all taken to be fast.", "barriers_and_rates": "The barrier is the largest rise in free energy along the path, from the separate reactants, their complex, or any intermediate that is reached before that rise's top. B3LYP-D4, with estimated thermal terms, judges which minima off the path are so reached. But where such a minimum seemed deep enough to raise the barrier, and its way in lay within about 30 kJ/mol of that top, ωB97M-V at 25 °C settles it for all methods. Every method's barrier is along the path that is lowest by ωB97M-V, which needn't be its own lowest. Rates are Eyring's, with no tunnelling or recrossing. The continuum is that of pure water at 25 °C at every temperature, which is a rough stand-in for a hot or concentrated bath, and its own entropy is counted in the energy. Bringing molecules together costs a gas's entropy here, so a barrier from the separate reactants probably grows too fast with temperature, by roughly 15 kJ/mol in 100 K, and these rates give no reliable activation energy."}, "known_errors": "These calculations missed their check against measurements, in every method. On 31 measured rates of molecules in water, ωB97M-V's barriers are 13 kJ/mol (17%) off on average, which is over a hundredfold in rate. It orders 49 of 53 clearly different pairs of molecules' rates rightly, but its differences are about as far off as the measured ones are large. Against 19 etch rates of Si, Ge and their compounds, each taken as one site's barrier, it's 27 kJ/mol (30%) off, and orders only 16 of 21 clear pairs rightly, so it doesn't predict selectivities. Its 22 activation energies are 30 kJ/mol (51%) too low on average. No molecule tested an oxidation, fluoride's attack on Si, or any bond of Si or Ge but Si–O, and nothing tested HfO₂, ZrO₂, a low-k film or any III–V compound but AlN. For bonds of Ge, ωB97M-V rightly makes SiGe slower than Si in TMAH, but with a barrier 40 kJ/mol (46%) too high. That of Ge in H₂O₂ is 57 (83%) too high, which wrongly makes it slower than Si there, though it really etches far faster. In our own tests, three new searches in place of the one, with an earlier and less thorough way of following them up, moved 102 barriers by 4 kJ/mol (6%) on average, 13 of them by over 10, and by at most 26. Converging and vibrating the structures again in a triple-zeta basis on every atom moved 21 smaller cases' barriers by 1.2 kJ/mol (1.4%) on average, and by at most 4. The forces leave out the grid's response. Adding it, on a finer grid, moved 34 structures' free energies by 0.3 kJ/mol on average (0.4% of a typical barrier), and by at most 3.", "separate_reactants": {"about": "The zero of every level is the cluster alone at 1 mol/L, and the etchant together with its waters at 1 mol/L, each in the continuum.", "cluster": {"centre": "Ge1", "centre's_charge": 0.4, "centre's_neighbours": [{"atoms": "Ge1–H2", "group": "H, which leaves", "length_ang": 1.539, "bond_order": 0.97, "charge": -0.1}, {"atoms": "Ge1–H3", "group": "H", "length_ang": 1.539, "bond_order": 0.97, "charge": -0.1, "angle_from_the_leaving_atom": 110}, {"atoms": "Ge1–H4", "group": "H", "length_ang": 1.539, "bond_order": 0.97, "charge": -0.1, "angle_from_the_leaving_atom": 109}, {"atoms": "Ge1–H5", "group": "H", "length_ang": 1.539, "bond_order": 0.97, "charge": -0.1, "angle_from_the_leaving_atom": 109}], "highest_filled_eV": -11.562, "lowest_empty_eV": 1.465}, "etchant_with_its_waters": {"molecules": "F⁻ + 3 H₂O", "highest_filled_eV": -11.043, "imaginary_modes_counted_as_real_per_cm": ["44i"]}}, "mechanism": "direct: no adduct of the new group was found to lie on the path", "lowest_path_found": [{"point": "the reactants' complex", "molecules": "GeH₄ + F⁻ + 3 H₂O", "free_energy_at_25_C_kJ_per_mol": {"ωB97M-V": 29.9, "PBE0-D3(BJ)": 28.6, "r²SCAN-D4": 29.3, "LC-ωPBE-D3(BJ)": 30.2, "CCSD(T)": 30.4, "ωB97M-V in C-PCM": 39.7}, "energy_without_thermal_terms_by_ωB97M-V_kJ_per_mol": -15.9, "centre": "Ge1", "centre's_charge": 0.39, "centre's_neighbours": [{"atoms": "Ge1–H2", "group": "H, which leaves", "length_ang": 1.539, "bond_order": 0.97, "charge": -0.1}, {"atoms": "Ge1–H7", "group": "H", "length_ang": 1.539, "bond_order": 0.97, "charge": -0.09, "angle_from_the_leaving_atom": 109}, {"atoms": "Ge1–H8", "group": "H", "length_ang": 1.539, "bond_order": 0.97, "charge": -0.1, "angle_from_the_leaving_atom": 110}, {"atoms": "Ge1–H9", "group": "H", "length_ang": 1.539, "bond_order": 0.97, "charge": -0.1, "angle_from_the_leaving_atom": 110}]}, {"point": "saddle 1", "what": "Between the two ends of its descents, Ge1–F3 forms, Ge1–H2 breaks and H13 moves from O5 to H2.", "unstable_mode_per_cm": "642i", "that_mode_mostly_changes": ["O5–H13", "H2–H13"], "free_energy_at_25_C_kJ_per_mol": {"ωB97M-V": 170.6, "PBE0-D3(BJ)": 161.1, "r²SCAN-D4": 151.9, "LC-ωPBE-D3(BJ)": 174.8, "CCSD(T)": 185.4, "ωB97M-V in C-PCM": 165.8}, "energy_without_thermal_terms_by_ωB97M-V_kJ_per_mol": 128.9, "centre": "Ge1", "centre's_charge": 0.77, "centre's_neighbours": [{"atoms": "Ge1–H2", "group": "H₂, which leaves", "length_ang": 2.068, "bond_order": 0.23, "charge": -0.24}, {"atoms": "Ge1–F3", "group": "F", "length_ang": 1.884, "bond_order": 0.46, "charge": -0.68, "hydrogen_bonds_accepted": 0, "angle_from_the_leaving_atom": 177}, {"atoms": "Ge1–H7", "group": "H", "length_ang": 1.531, "bond_order": 0.93, "charge": -0.1, "angle_from_the_leaving_atom": 81}, {"atoms": "Ge1–H8", "group": "H", "length_ang": 1.53, "bond_order": 0.94, "charge": -0.1, "angle_from_the_leaving_atom": 84}, {"atoms": "Ge1–H9", "group": "H", "length_ang": 1.53, "bond_order": 0.94, "charge": -0.1, "angle_from_the_leaving_atom": 85}], "other_changing_bonds": [{"atoms": "H2–H13", "length_ang": 0.926, "bond_order": 0.57}, {"atoms": "O5–H13", "length_ang": 1.379, "bond_order": 0.3}], "other_imaginary_modes_counted_as_real_per_cm": ["42i"]}, {"point": "the products' complex", "molecules": "GeH₄OF⁻ + H₂ + 2 H₂O", "free_energy_at_25_C_kJ_per_mol": {"ωB97M-V": 40.3, "PBE0-D3(BJ)": 50.3, "r²SCAN-D4": 39.4, "LC-ωPBE-D3(BJ)": 47.5, "CCSD(T)": 48.9, "ωB97M-V in C-PCM": 40.3}, "energy_without_thermal_terms_by_ωB97M-V_kJ_per_mol": 13.9, "centre": "Ge1", "centre's_charge": 0.81, "centre's_neighbours": [{"atoms": "Ge1–H2", "group": "H₂, which leaves", "length_ang": 4.012, "bond_order": 0, "charge": 0.01}, {"atoms": "Ge1–F3", "group": "F", "length_ang": 2.401, "bond_order": 0.16, "charge": -0.69, "hydrogen_bonds_accepted": 2}, {"atoms": "Ge1–O4", "group": "OH", "length_ang": 1.883, "bond_order": 0.63, "charge": -0.95, "hydrogen_bonds_accepted": 0}, {"atoms": "Ge1–H7", "group": "H", "length_ang": 1.534, "bond_order": 0.93, "charge": -0.13}, {"atoms": "Ge1–H8", "group": "H", "length_ang": 1.535, "bond_order": 0.93, "charge": -0.12}, {"atoms": "Ge1–H9", "group": "H", "length_ang": 1.529, "bond_order": 0.94, "charge": -0.12}], "imaginary_modes_counted_as_real_per_cm": ["38i"]}], "barrier": {"at_25_C_kJ_per_mol": {"ωB97M-V": 170.6, "PBE0-D3(BJ)": 161.1, "r²SCAN-D4": 151.9, "LC-ωPBE-D3(BJ)": 174.8, "CCSD(T)": 185.4, "ωB97M-V in C-PCM": 165.8}, "range_over_the_methods_kJ_per_mol": 33.5, "that_range_as_percent_of_ωB97M-V's_barrier": 20, "by_ωB97M-V_it_runs": "from the separate reactants to saddle 1", "its_parts_by_ωB97M-V_kJ_per_mol": {"energy_in_a_vacuum": 82.7, "the_continuum": 46.2, "zero_point_energy": -1.5, "thermal_enthalpy": -1.3, "minus_T_times_entropy": 44.5}, "the_same_rise_by_the_structures'_B3LYP-D4_kJ_per_mol": 169.4}, "rates": [{"celsius": 25, "barrier_by_ωB97M-V_kJ_per_mol": 170.6, "log10_of_the_rate_per_second_with_1_mol_per_L_of_etchant": {"ωB97M-V": -17.1, "PBE0-D3(BJ)": -15.4, "r²SCAN-D4": -13.8, "LC-ωPBE-D3(BJ)": -17.8, "CCSD(T)": -19.7, "ωB97M-V in C-PCM": -16.2}, "log10_of_the_dilute_rate_constant_from_the_separate_reactants_by_ωB97M-V_L_per_mol_s": -17.1}, {"celsius": 80, "barrier_by_ωB97M-V_kJ_per_mol": 179.0, "log10_of_the_rate_per_second_with_1_mol_per_L_of_etchant": {"ωB97M-V": -13.6, "PBE0-D3(BJ)": -12.2, "r²SCAN-D4": -10.8, "LC-ωPBE-D3(BJ)": -14.2, "CCSD(T)": -15.8, "ωB97M-V in C-PCM": -12.9}}], "net_reaction": {"about": "That bond's reaction with the neutral reagent, between separate molecules in the continuum with no explicit water, each at 1 mol/L but for water, which is pure. Against eight measured equilibria, ωB97M-V's net reactions are 28 kJ/mol (109%) too favourable for the four in which HF replaces a borate's OH, and 6 (47%) off on average for the rest. Against the NBS tables (Wagman et al., J. Phys. Chem. Ref. Data 11, Suppl. 2, 1982), ωB97M-V in SMD hydrates a lone HF 14 kJ/mol (43%) too weakly, and a water 4 kJ/mol (16%) too strongly, which by itself makes the side with HF too high.", "smiles": "F + [GeH4] >> [F][GeH3] + [H][H]", "free_energy_at_25_C_kJ_per_mol": {"ωB97M-V": -30.3, "PBE0-D3(BJ)": -22.2, "r²SCAN-D4": -33.8, "LC-ωPBE-D3(BJ)": -26.1, "CCSD(T)": -23.2, "ωB97M-V in C-PCM": -28.6}, "energy_without_thermal_terms_by_ωB97M-V_kJ_per_mol": -26.2}, "starts_in_the_search": 9834, "series": ["Ge–H, with H or SiH₃ on the centre, in which what changes is the number of SiH₃ groups on the centre", "Ge–H, with H or GeH₃ on the centre, in which what changes is the number of GeH₃ groups on the centre", "GeH₃–H with each etchant"], "structures_ang": {"the separate cluster": ["Ge 0.000 0.000 -0.001", "H 1.130 0.026 -1.045", "H -1.244 -0.674 -0.605", "H -0.348 1.440 0.415", "H 0.462 -0.792 1.236"], "the reactants' complex": ["Ge 1.039 0.017 1.814", "H 1.390 1.288 1.021", "F -1.047 -0.019 -1.813", "O -2.023 -1.717 -0.113", "O 1.454 -0.632 -2.117", "O -1.094 2.313 -0.682", "H 1.792 0.027 3.156", "H -0.476 -0.022 2.077", "H 1.452 -1.224 1.004", "H -1.645 -1.060 -0.763", "H -1.631 -1.468 0.737", "H 0.491 -0.399 -1.993", "H 1.782 -0.786 -1.219", "H -1.070 1.413 -1.115", "H -0.415 2.267 0.006"], "saddle 1": ["Ge -0.569 -0.346 2.150", "H -1.409 -0.021 0.289", "F 0.121 -0.663 3.875", "O 2.384 0.918 -0.122", "O 0.032 0.731 -1.344", "O -0.143 -1.048 -3.299", "H -1.975 -0.893 2.415", "H -0.360 1.169 2.144", "H 0.426 -1.223 1.389", "H 1.490 0.865 -0.577", "H 2.241 0.501 0.741", "H -0.101 -0.360 -2.564", "H -0.823 0.291 -0.356", "H -0.336 1.594 -1.591", "H -0.978 -1.515 -3.150"], "the products' complex": ["Ge -0.328 -1.100 0.824", "H 1.560 2.123 2.286", "F 0.474 -0.554 -1.372", "O -0.845 -1.538 2.580", "O -1.616 -0.345 -2.875", "O 1.741 1.666 -0.950", "H -0.936 0.298 0.655", "H -0.986 -2.222 0.009", "H 1.181 -1.188 1.053", "H 0.866 1.861 2.116", "H -1.810 -1.521 2.673", "H -1.385 0.279 -3.578", "H -0.794 -0.409 -2.309", "H 1.628 1.839 -0.004", "H 1.251 0.810 -1.108"]}, "run_times": ["search by a learned potential (OrbMol-v2) plus a model of solvation, 2 runs (10 to 15 atoms): 170 to 1,082 s each on 16 vCPUs (AMD EPYC, Intel Xeon).", "convergence of saddles, with the descents to their ends, by B3LYP-D4 in C-PCM water, in PySCF, 3 runs (15 atoms): 92 to 710 s each on 4 vCPUs (AMD EPYC).", "relaxation of the lowest candidates by B3LYP-D4 in C-PCM water, in PySCF, 7 runs (2 to 15 atoms): 12 to 289 s each on 4 vCPUs (AMD EPYC, Intel Xeon).", "vibrations by B3LYP-D4 in C-PCM water, in PySCF, 8 runs (2 to 15 atoms): 4 to 345 s each on 4 vCPUs (AMD EPYC, Intel Xeon).", "search by a learned potential (OrbMol-v2) plus a model of solvation, 4 runs (2 to 5 atoms): 11 to 15 s each on 4 vCPUs (AMD EPYC).", "def2-TZVPD single points in PySCF, in four functionals in SMD water, and in ωB97M-V also in C-PCM and a vacuum, 8 runs (2 to 15 atoms): 5 to 154 s each on 4 vCPUs (AMD EPYC, Intel Xeon)."]}